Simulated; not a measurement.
{"formula": "Ca2MgGa3Al4", "space_group": "P-4m2", "property": "electric field gradients and quadrupole couplings", "method": {"name": "r²SCAN", "program": "dft", "known_error": "In our tests on 74 crystals, 83 quadrupole couplings of various elements lay typically 10% from the measured ones, and within 25% four times in five, though small ones can be far off."}, "notes": ["The gradients are for atoms at rest. Vzz is the tensor's principal value of largest size. A coupling is the size of eQVzz/h, for the isotope's tabulated quadrupole moment Q (Stone, IAEA, INDC(NDS)-0833, 2021). A site's number counts its element's sites in the structure's order."], "caution": "Some of these results are doubtful; see the notes after them.", "structure": {"cell": {"a": 4.281, "c": 11.255}, "sites": [["Ca", "2g", 0, 0.5, 0.2578], ["Mg", "1a", 0, 0, 0], ["Ga", "1b", 0.5, 0.5, 0], ["Ga", "2g", 0, 0.5, 0.6342], ["Al", "1c", 0.5, 0.5, 0.5], ["Al", "1d", 0, 0, 0.5], ["Al", "2g", 0, 0.5, 0.8555]], "relaxed_in": "r²SCAN", "starting_structure": "a calculated one from the Alexandria database"}, "values": {"sites": {"Ca": {"Vzz_1e21_V_per_m2": -1.01, "asymmetry": 0.94, "isotope": "43Ca", "quadrupole_coupling_size_MHz": 0.995, "highest_NQR_line_MHz": 0.193}, "Mg": {"Vzz_1e21_V_per_m2": -1.45, "asymmetry": 0.0, "isotope": "25Mg", "quadrupole_coupling_size_MHz": 6.99, "highest_NQR_line_MHz": 2.1}, "Ga1": {"Vzz_1e21_V_per_m2": 0.02}, "Ga2": {"Vzz_1e21_V_per_m2": -1.17, "asymmetry": 0.01, "isotope": "69Ga", "quadrupole_coupling_size_MHz": 4.83, "highest_NQR_line_MHz": 2.41}, "Al1": {"Vzz_1e21_V_per_m2": -1.16, "asymmetry": 0.0, "Vzz_axis": "along c", "isotope": "27Al", "quadrupole_coupling_size_MHz": 4.11, "highest_NQR_line_MHz": 1.23}, "Al2": {"Vzz_1e21_V_per_m2": -1.48, "asymmetry": 0.0, "Vzz_axis": "along c", "isotope": "27Al", "quadrupole_coupling_size_MHz": 5.25, "highest_NQR_line_MHz": 1.57}, "Al3": {"Vzz_1e21_V_per_m2": 1.14, "asymmetry": 0.15, "Vzz_axis": "at right angles to c", "isotope": "27Al", "quadrupole_coupling_size_MHz": 4.03, "highest_NQR_line_MHz": 1.2}}}, "ground_state": {"method": "r²SCAN", "program": "dft", "energy_above_hull_meV_per_atom": 44, "magnetic_order": "none"}, "notes_on_the_results": {"notes": ["By Löwdin's projections, Al1's p orbital along the axis of Vzz holds 0.76 electrons, and the two across it 0.64 each on average; Al2's p orbital along the axis of Vzz holds 0.77 electrons, and the two across it 0.63 each on average; Al3's p orbital along the axis of Vzz holds 0.75 electrons, and the two across it 0.91 each on average. These counts move charge from anions to cations, so they compare only between sites with like neighbours, and to about 0.03 electron. In our tests an imbalance of under 0.2 electron followed the gradient poorly.", "At Ca, Mg, Ga1 and Ga2, a coarser mesh of k-points may change the gradient by up to a quarter, or by 0.04 × 10²¹ V/m² where it is small.", "At Ga1 the asymmetry comes out as 0.00, and 69Ga's coupling and highest NQR line as 0.081 and 0.04 MHz. Only Vzz is given as a value, and it shows only that the gradient is near zero, since in a metal so small a one may be mostly the k-mesh's noise.", "Where the asymmetry is near 1, Vzz's sign and axis say little."]}, "run_times": {"this_property": ["r²SCAN single point with electric field gradients, 2 runs (10 atoms): 13 s (968 k-points) and 16 s (1,960 k-points) on 16 vCPUs (AMD EPYC).", "r²SCAN single point (10 atoms, 384 k-points): 25 s on 4 vCPUs (AMD EPYC).", "Together these used 9.4 vCPU-minutes."]}}